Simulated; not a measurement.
{"formula": "CaAg2SiTe4", "space_group": "I-42m", "property": "dielectric response", "method": {"name": "r²SCAN perturbation theory for the field, and r²SCAN+rVV10 finite displacements for the vibrations, at 0 K", "program": "dft", "known_error": "In our tests against measurements, in r²SCAN, electronic permittivities over 5, in transition metals' compounds, were typically 16% too high (12 crystals)."}, "notes": ["In our tests on crystals that have gaps under 1.5 eV and no Pb or Bi, the electronic permittivity was up to 40% off.", "The indices and the reflectance, at normal incidence, hold well below the gap and above the vibrations, and the polarisability is by Clausius and Mossotti's relation. A single permittivity is a mean over directions, and the single index and the reflectance follow from the mean electronic permittivity. The principal indices are listed lowest first, and the birefringence is their spread.", "Tensors have x along a and y in the plane of a and b, and a Born tensor is that of the atom at its site's listed position, with a row for each direction of the field.", "The listed frequencies are harmonic, at Γ and transverse, with each degenerate set given once, and a negative one is imaginary. Stability away from Γ wasn't calculated.", "The values leave out spin–orbit coupling.", "The remaining notes are on the crystal's structure and ground state.", "r²SCAN+rVV10 puts Cu's and Ag's filled d levels too high, so such a compound's gap is typically 0.6 to 1.1 eV too narrow, and can close."], "caution": "Some of these results are doubtful; see the notes after them.", "values": {"static_permittivity": null, "electronic_permittivity": 7.46, "ionic_permittivity": null, "refractive_index": 2.73, "principal_refractive_indices": [2.729, 2.729, 2.735], "birefringence": 0.007, "reflectance_below_the_gap": 0.215, "electronic_polarisability_Å3_per_formula_unit": 42.1, "static_permittivity_tensor": null, "electronic_permittivity_tensor": [[7.45, 0, 0], [0, 7.45, 0], [0, 0, 7.48]], "born_charges_e": [{"site": "Ag", "mean": 1.01, "tensor": [[1.14, -0.07, 0], [0.07, 1.14, 0], [0, 0, 0.75]]}, {"site": "Ca", "mean": 2.45, "tensor": [[2.7, 0, 0], [0, 2.7, 0], [0, 0, 1.97]]}, {"site": "Si", "mean": 2.41, "tensor": [[2.2, 0, 0], [0, 2.2, 0], [0, 0, 2.81]]}, {"site": "Te", "mean": -1.72, "tensor": [[-1.79, -0.5, -0.1], [-0.5, -1.79, -0.1], [0.32, 0.32, -1.57]]}], "infrared_active_frequencies_cm-1": [-11, 59, 60, 95, 122, 143, 155, 174, 345, 348], "permittivity_that_each_adds": null, "other_optical_frequencies_cm-1": [32, 101, 118, 140, 157], "highest_polar_longitudinal_frequency_cm-1": 361}, "structure": {"cell": {"a": 6.788, "c": 11.22}, "sites": [["Ag", "4d", 0, 0.5, 0.25], ["Ca", "2a", 0, 0, 0], ["Si", "2b", 0, 0, 0.5], ["Te", "8i", 0.2137, 0.2137, 0.3707]], "relaxed_in": "r²SCAN+rVV10", "starting_structure": "a calculated one from the Alexandria database"}, "ground_state": {"method": "r²SCAN+rVV10", "program": "dft", "energy_above_hull_meV_per_atom": 83, "magnetic_order": "none"}, "notes_on_the_results": {"notes": ["The static permittivity is too unsure to count as a result. A polar vibration, at 11i cm⁻¹, is too near zero to tell whether the crystal would distort, since for such a vibration a real frequency under 20 cm⁻¹ can't be told from an imaginary one. From the electrons and the real vibrations alone, the static permittivity would be 9.75 in the plane of a and b and 10.3 along c, with a mean of 9.92.", "The lowest optical vibration's kinetic energy is 64% Te, 24% Ag and 11% Ca, and the highest one's 90% Si and 10% Te."]}, "run_times": {"this_property": ["r²SCAN+rVV10 finite-difference Γ-point phonons with their ground state (8 atoms, 75 k-points): 37 s on 16 vCPUs (AMD EPYC).", "r²SCAN DFPT permittivity and Born charges with their ground state (8 atoms, 75 k-points, further k-points of its own for the field's response): 20 s on 16 vCPUs (AMD EPYC).", "Together these used 15 vCPU-minutes."]}}